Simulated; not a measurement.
{"formula": "SrSn2O3", "space_group": "Pcca", "property": "Raman spectrum", "method": {"name": "harmonic modes at Γ, from force constants by displacements in r²SCAN+rVV10, and Born charges and Raman tensors by perturbation theory in r²SCAN, with Placzek's formula for a powder's areas at 532 nm and 300 K, off resonance", "program": "The DFT code, with our own scripts for the modes, their symmetries and their areas", "known_error": "In our tests on 40 insulators, half of 110 measured Raman lines were met within 1.4%, and nine in ten within 7%; the line of largest area was the one that is measured strongest in 8 of 10 crystals (whose spectra we took from memory), and no efficiency was set against a measured one."}, "notes": ["Strongest means of largest area. Widths aren't calculated, and a narrow line may stand taller.", "Only a few kinds of bond are examined in naming a mode's motion, so it may also stretch others.", "Wavevectors q are in the reciprocal axes of the conventional cell.", "The values leave out spin–orbit coupling.", "The remaining notes are on the crystal's structure and ground state.", "The gap in r²SCAN+rVV10 is typically 20 to 30% too narrow, by our tests."], "caution": "Some of these results are doubtful; see the notes after them.", "structure": {"cell": {"a": 5.686, "b": 9.64, "c": 9.831}, "sites": [["Sr", "4d", 0.25, 0, 0.1241], ["Sn", "8f", 0.1326, 0.2878, 0.4097], ["O", "4c", 0, 0.164, 0.25], ["O", "8f", 0.0722, 0.1637, 0.9511]], "relaxed_in": "r²SCAN+rVV10", "starting_structure": "a calculated one from the Open Quantum Materials Database"}, "values": {"lines_allowed_by_symmetry": 36, "strongest_line_cm-1": 122, "strongest_line_percent_of_area": 27, "strongest_line_efficiency_1e-9_per_cm_per_sr": 370, "total_efficiency_1e-9_per_cm_per_sr": 1400, "lines": [{"frequency_cm-1": 38, "symmetry": "B3g", "area_percent_of_strongest": null, "kinetic_energy_and_motion": "Sn 83%"}, {"frequency_cm-1": 58, "symmetry": "B1g", "area_percent_of_strongest": 1, "kinetic_energy_and_motion": "Sn 82%"}, {"frequency_cm-1": 71, "symmetry": "B2g", "area_percent_of_strongest": 15, "kinetic_energy_and_motion": "Sn 69%, Sr 21%"}, {"frequency_cm-1": 76, "symmetry": "Ag", "area_percent_of_strongest": 22, "kinetic_energy_and_motion": "Sn 91%"}, {"frequency_cm-1": 93, "symmetry": "B1g", "area_percent_of_strongest": 4, "kinetic_energy_and_motion": "Sn 67%, Sr 22%"}, {"frequency_cm-1": 96, "symmetry": "Ag", "area_percent_of_strongest": 69, "kinetic_energy_and_motion": "Sn 64%, Sr 26%"}, {"frequency_cm-1": 103, "symmetry": "B2g", "area_percent_of_strongest": 46, "kinetic_energy_and_motion": "Sn 79%"}, {"frequency_cm-1": 106, "symmetry": "B3g", "area_percent_of_strongest": "<1", "kinetic_energy_and_motion": "Sn 58%, Sr 32%"}, {"frequency_cm-1": 109, "symmetry": "B1g", "area_percent_of_strongest": "<1", "kinetic_energy_and_motion": "Sn 91%"}, {"frequency_cm-1": 122, "symmetry": "Ag", "area_percent_of_strongest": 100, "kinetic_energy_and_motion": "Sn 86%"}, {"frequency_cm-1": 127, "symmetry": "B3g", "area_percent_of_strongest": "<1", "kinetic_energy_and_motion": "Sr 74%, Sn 24%"}, {"frequency_cm-1": 144, "symmetry": "B3g", "area_percent_of_strongest": "<1", "kinetic_energy_and_motion": "Sn 83%"}, {"frequency_cm-1": 144, "symmetry": "B2g", "area_percent_of_strongest": 15, "kinetic_energy_and_motion": "Sn 88%"}, {"frequency_cm-1": 146, "symmetry": "B1g", "area_percent_of_strongest": 1, "kinetic_energy_and_motion": "Sr 57%, Sn 33%"}, {"frequency_cm-1": 152, "symmetry": "B2g", "area_percent_of_strongest": "<1", "kinetic_energy_and_motion": "Sr 84%"}, {"frequency_cm-1": 172, "symmetry": "B3g", "area_percent_of_strongest": "<1", "kinetic_energy_and_motion": "Sr 64%, Sn 26%"}, {"frequency_cm-1": 175, "symmetry": "Ag", "area_percent_of_strongest": 10, "kinetic_energy_and_motion": "Sr 67%, Sn 31%"}, {"frequency_cm-1": 215, "symmetry": "B2g", "area_percent_of_strongest": 5, "kinetic_energy_and_motion": "Sr 78%, Sn 20%"}, {"frequency_cm-1": 266, "symmetry": "B1g", "area_percent_of_strongest": "<1", "kinetic_energy_and_motion": "O 91%"}, {"frequency_cm-1": 288, "symmetry": "B3g", "area_percent_of_strongest": "<1", "kinetic_energy_and_motion": "O 95%"}, {"frequency_cm-1": 292, "symmetry": "Ag", "area_percent_of_strongest": 12, "kinetic_energy_and_motion": "O 96%"}, {"frequency_cm-1": 310, "symmetry": "B3g", "area_percent_of_strongest": 3, "kinetic_energy_and_motion": "O 87%"}, {"frequency_cm-1": 311, "symmetry": "B2g", "area_percent_of_strongest": "<1", "kinetic_energy_and_motion": "O 96%"}, {"frequency_cm-1": 329, "symmetry": "B1g", "area_percent_of_strongest": 3, "kinetic_energy_and_motion": "O 91%"}, {"frequency_cm-1": 349, "symmetry": "Ag", "area_percent_of_strongest": 14, "kinetic_energy_and_motion": "O 93%; stretches Sn–O"}, {"frequency_cm-1": 362, "symmetry": "B3g", "area_percent_of_strongest": 4, "kinetic_energy_and_motion": "O 89%; stretches Sn–O"}, {"frequency_cm-1": 366, "symmetry": "B1g", "area_percent_of_strongest": "<1", "kinetic_energy_and_motion": "O 95%; stretches Sn–O"}, {"frequency_cm-1": 380, "symmetry": "B2g", "area_percent_of_strongest": 5, "kinetic_energy_and_motion": "O 89%; stretches Sn–O"}, {"frequency_cm-1": 412, "symmetry": "Ag", "area_percent_of_strongest": 3, "kinetic_energy_and_motion": "O 90%; stretches Sn–O"}, {"frequency_cm-1": 422, "symmetry": "B2g", "area_percent_of_strongest": 7, "kinetic_energy_and_motion": "O 88%; stretches Sn–O"}, {"frequency_cm-1": 450, "symmetry": "B3g", "area_percent_of_strongest": "<1", "kinetic_energy_and_motion": "O 95%; stretches Sn–O"}, {"frequency_cm-1": 496, "symmetry": "B1g", "area_percent_of_strongest": 2, "kinetic_energy_and_motion": "O 90%; stretches Sn–O"}, {"frequency_cm-1": 516, "symmetry": "B2g", "area_percent_of_strongest": "<1", "kinetic_energy_and_motion": "O 96%; stretches Sn–O"}, {"frequency_cm-1": 527, "symmetry": "B3g", "area_percent_of_strongest": "<1", "kinetic_energy_and_motion": "O 97%; stretches Sn–O"}, {"frequency_cm-1": 544, "symmetry": "B1g", "area_percent_of_strongest": 2, "kinetic_energy_and_motion": "O 95%; stretches Sn–O"}, {"frequency_cm-1": 560, "symmetry": "Ag", "area_percent_of_strongest": 26, "kinetic_energy_and_motion": "O 90%; stretches Sn–O"}], "optical_modes_by_where_symmetry_allows_them": {"Raman": "8Ag + 9B1g + 9B2g + 10B3g", "infrared": "8B1u + 8B2u + 9B3u", "neither Raman nor infrared": "8Au"}, "mean_electronic_permittivity": 3.92}, "ground_state": {"method": "r²SCAN+rVV10", "program": "dft", "energy_above_hull_meV_per_atom": 139, "magnetic_order": "none"}, "notes_on_the_results": {"notes": ["Its lines under 50 cm⁻¹ aren't counted among the strongest, in the shares or in the efficiencies. They lie close to the laser's own line, and their areas go nearly as the inverse square of an unsure frequency. As calculated, and in percent of the strongest line above 50 cm⁻¹, the area is 2 at 38 cm⁻¹.", "The line at 96 cm⁻¹ is 69% as strong as the strongest, so the calculation's error could make them change places.", "In the vibration at 122 cm⁻¹, with the largest move of an atom taken as 0.1 Å, the first-order changes of length include +0.01 to +0.02 Å for Sn–O (2.10 to 2.16 Å long, and changing most at 2.11) and +0.02 to +0.05 Å for Sr–O (2.46 to 2.53 Å long, and changing most at 2.46).", "With a least direct gap of only 2.43 eV in r²SCAN+rVV10, the Raman strengths are rough, and in our test a gap of 1.2 eV gave ZnO the wrong strongest line. They grow fast as a gap narrows, so any error in the gap shows in them, and a laser of 2.33 eV that is near the real gap, or above it, gives other strengths, by resonance.", "The lowest frequency is too near zero to tell whether the crystal would distort, since for such a vibration a real one under 20 cm⁻¹ can't be told from an imaginary one.", "The polar mode at 11 cm⁻¹ is so soft that a small error in the forces would move it far.", "Its harmonic spectrum, by frozen waves, has a mode of 11i cm⁻¹ at q = (0, 1/2, 0), so the crystal may distort at 0 K, and all of this is for the undistorted structure."]}, "run_times": {"this_property": ["r²SCAN+rVV10 finite-difference Γ-point phonons with their ground state (24 atoms, 45 k-points): 4.2 min on 16 vCPUs (AMD EPYC).", "r²SCAN DFPT permittivity and Born charges with their ground state (24 atoms, 45 k-points, further k-points of its own for the field's response): 31 s on 16 vCPUs (AMD EPYC).", "r²SCAN DFPT Raman tensors and χ⁽²⁾ with their ground state (24 atoms, 36 k-points, further k-points of its own for the field's response): 3.5 min on 16 vCPUs (Intel Xeon).", "Together these used 2.2 vCPU-hours."]}}